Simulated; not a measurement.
{"formula": "KHgMn2Cl8", "space_group": "P-1", "property": "relaxed structure and formation energy", "method": {"name": "r²SCAN+U+rVV10 (U = 1.7 eV on Mn)", "program": "dft", "known_error": "On oxides and halides with a U in our tests, it missed measured formation enthalpies by 0.03 eV per atom and volumes by 2% on average. Its competing phases and elements may have used any of our builds. Put on one zero, their energies agreed within 0.13 meV per atom in nine of ten, but about one magnetic run in fifty ended in another state."}, "notes": ["DFT took every step of the relaxation. No distortion of lower symmetry was looked for, except any that an order of spins or orbitals brings, so the crystal may be unstable against one.", "The values with spin–orbit coupling rest on a further run, with no atom moved and the spins started along c. All the others leave it out.", "The hull is built from a list of measured and predicted phases of these elements, in the same method. Most of those were relaxed by a learned potential and then loosely by DFT, which in a few left the potential's cell as it was.", "The energies of the metals with a U, and of O₂, F₂ and Cl₂, each have a shift that is fitted to measured formation enthalpies.", "The states at the Fermi level are averaged over about 0.1 eV.", "A label such as Cl1 counts that element's sites, in the structure's order.", "The formation energy is relative to bcc K, solid Hg, Mn's fitted energy and Cl₂'s fitted energy.", "Our list of phases has no other structure of this formula, so none was compared.", "r²SCAN+U+rVV10 can choose the wrong magnetic order, or give one to a crystal that really has none."], "caution": "Some of these results are doubtful; see the notes after them.", "values": {"formation_energy_eV_per_atom": -1.321, "energy_above_hull_meV_per_atom": 99, "band_gap_eV": 0.0, "states_at_fermi_level_per_eV_per_atom": 0.25, "unenhanced_sommerfeld_coefficient_mJ_per_K2_per_mol_of_atoms": 0.59, "density_g_per_cm3": 3.4, "volume_Å3_per_atom": 25.78, "magnetic_order": "ferromagnetic", "kind_of_order_is_decided_in_this_method": true, "net_moment_μB_per_formula_unit": 9.0, "formation_energy_with_spin_orbit_eV_per_atom": -1.318, "band_gap_with_spin_orbit_eV": 0.0, "states_at_fermi_level_with_spin_orbit_per_eV_per_atom": 0.25, "dimensions_of_bonding": 3, "is_polar": false, "nearest_neighbours_Å": {"Mn–Cl": 2.36, "Hg–Cl": 2.58, "K–Cl": 2.99}, "neighbours": {"K": "6 Cl (2 at 2.99, 2 at 3.08 and 2 at 3.09 Å)", "Hg": "6 Cl (2 at 2.58, 2 at 2.66 and 2 at 2.77 Å) [HgCl₆ octahedron, angles 86 to 94°]", "Mn": "5 Cl at 2.36 to 2.49 Å", "Cl1": "1 Mn at 2.38 Å and 1 Hg at 2.58 Å (Mn–Cl–Hg 124°)", "Cl2 and Cl4": "1 Mn at 2.36 to 2.37 Å, 1 Hg at 2.66 to 2.77 Å and 1 K at 2.99 to 3.09 Å", "Cl3": "2 Mn at 2.43 and 2.49 Å (98° apart) and 1 K at 3.08 Å"}, "shortest_distances_of_other_pairs_Å": {"Mn–Mn": 3.71}, "lowest_mixture_of_other_formulas": [{"formula": "MnCl2", "space_group": "R-3m", "share_of_atoms": 0.375, "formation_energy_eV_per_atom": -1.635, "structure_is_from": "the Materials Project"}, {"formula": "K2MnCl6", "space_group": "Fm-3m", "share_of_atoms": 0.375, "formation_energy_eV_per_atom": -1.639, "structure_is_from": "the Materials Project"}, {"formula": "HgCl2", "space_group": "Pnma", "share_of_atoms": 0.25, "formation_energy_eV_per_atom": -0.77, "structure_is_from": "the Materials Project"}], "energy_above_that_mixture_meV_per_atom": 99}, "structure": {"cell": {"a": 6.171, "b": 6.228, "c": 8.361, "alpha": 80, "beta": 78.49, "gamma": 84.12}, "sites": [["K", "1a", 0, 0, 0], ["Hg", "1b", 0, 0, 0.5], ["Mn", "2i", 0.4692, 0.4797, 0.2273], ["Cl", "2i", 0.2389, 0.3251, 0.4755], ["Cl", "2i", 0.2434, 0.7878, 0.7157], ["Cl", "2i", 0.278, 0.3734, 0.0209], ["Cl", "2i", 0.3062, 0.8349, 0.2539]], "relaxed_in": "r²SCAN+U+rVV10 (U = 1.7 eV on Mn)", "before_relaxation": {"source": "a calculated one from the Alexandria database", "space_group": "P-1", "cell": {"a": 6.351, "b": 6.523, "c": 9.164, "alpha": 75.31, "beta": 76.59, "gamma": 80.1}, "sites": [["K", "1a", 0, 0, 0], ["Hg", "1b", 0, 0, 0.5], ["Mn", "2i", 0.4607, 0.4628, 0.207], ["Cl", "2i", 0.2038, 0.3105, 0.431], ["Cl", "2i", 0.2696, 0.8088, 0.725], ["Cl", "2i", 0.2881, 0.3784, 0.0173], ["Cl", "2i", 0.3042, 0.7943, 0.2493]]}}, "notes_on_the_results": {"notes": ["The crystal's relaxation moved far from the starting structure.", "Through its 6 Cl, Hg shares corners with 6 Mn. Through its 5 Cl, Mn shares an edge with 1 Mn, and corners with 3 Hg. That count leaves out K.", "Started from a learned potential's guess instead, DFT relaxes the crystal into another form, which isn't clearly lower.", "Occupations of the d shells' natural orbitals, out of 1 for each spin, with U = 1.7 eV on Mn: Mn, majority 1.00 × 3, 0.99, 0.84 and minority 0.16, 0.08, 0.06, 0.05, 0.03.", "The electrons with a U may settle in several states, and this is the lowest that a search found in this cell.", "Its Fermi level lies about 0.4 eV above a gap of about 0.3 eV, with 1 electron between them for every 12 atoms, and about 0.4 eV below a gap of about 1.7 eV, with 1 hole between them for every 12 atoms.", "The crystal comes out as a metal with its U, which suits insulators: a U favours moments, and an order of charges or orbitals that would open a gap can be missed."]}, "run_times": {"relaxation_and_ground_state": ["The learned potential PET-OMat, first guess at the structure, which DFT may not use (12 atoms): 8 s on 4 vCPUs (AMD EPYC).", "r²SCAN+U+rVV10 single point, 58 runs (spin-polarised): from 10 s (24 atoms, 48 k-points, light settings) to 3.7 min (48 atoms, 90 k-points) on 16 vCPUs, summing to 33 min.", "r²SCAN+U+rVV10 single point, 4 runs (12 atoms, 18 k-points, spin-polarised, light settings): 16 to 17 s each on 4 vCPUs (Intel Xeon), summing to 66 s.", "r²SCAN+U+rVV10 search for the lowest filling of the orbitals, 4 runs (12 atoms, 12 k-points, spin-polarised, light settings): 34 to 47 s each on 4 vCPUs (Intel Xeon), summing to 2.7 min.", "r²SCAN+U+rVV10 relaxation, 5 runs (12 atoms, spin-polarised): from 13 s (60 k-points, 2 steps) to 83 s (120 k-points, 10 steps) on 16 vCPUs, summing to 3.5 min.", "r²SCAN+U+rVV10 single point with band energies, 3 runs (12 atoms, 360 k-points, spin-polarised): from 55 s (bands at 15 k-points) to 78 s (bands at 412 k-points) on 16 vCPUs (Intel Xeon), summing to 3.3 min.", "r²SCAN+U+rVV10 single point with density of states (12 atoms, 75 k-points, 600-point k-mesh for the density of states, spin-polarised): 30 s on 16 vCPUs (Intel Xeon).", "r²SCAN+U+rVV10+SOC single point with density of states (12 atoms, 75 k-points, 600-point k-mesh for the density of states): 61 s on 16 vCPUs (AMD EPYC).", "Together these used 11 vCPU-hours."]}}